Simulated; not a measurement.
{"formula": "Hg2GeSiP4", "space_group": "I-4", "property": "Seebeck coefficient against doping and temperature", "of": {"carriers": "electrons"}, "method": {"name": "Boltzmann equation at a constant relaxation time, on HSE06's bands with spin–orbit coupling, as our own script fitted them to its levels and r²SCAN's", "program": "The DFT code and BoltzTraP2 26.3.1", "known_error": "In our tests on 16 doped crystals with gaps under 1 eV in r²SCAN, it missed 66 measured coefficients by 20 μV/K in the median, and nine in ten by under 70."}, "notes": ["BoltzTraP2 interpolated the bands from 388 k-points that symmetry leaves distinct, and misses further points near the edges by about 2 meV.", "Each mass is that of one parabolic band with as many electrons and the same conductivity or Seebeck coefficient.", "The values without an axis are for grains of all orientations side by side.", "While one sign of carrier conducts, the coefficient depends on how the relaxation time changes with energy, and not on its length. The second set of values has scattering in proportion to the density of states, which in doped crystals missed measurements by more, nearly always falling short, and sometimes had the wrong sign.", "Doping only moves the Fermi level in the static crystal's bands, which is crude at 10²¹ per cm³. Phonon drag and polarons are left out, and whether the crystal can be so doped or so heated isn't calculated."], "caution": "Some of these results are doubtful; see the notes after them.", "structure": {"cell": {"a": 5.691, "c": 10.748}, "sites": [["Hg", "2a", 0, 0, 0], ["Hg", "2c", 0, 0.5, 0.25], ["Ge", "2b", 0, 0, 0.5], ["Si", "2d", 0, 0.5, 0.75], ["P", "8g", 0.2124, 0.2562, 0.628]], "relaxed_in": "r²SCAN", "starting_structure": "a calculated one from the Open Quantum Materials Database"}, "values": {"net_doping_per_cm3": [1e+18, 1e+19, 1e+20, 1e+21], "seebeck_coefficient_microvolt_per_K": {"300 K": [-242, -135, -61, null], "600 K": [-413, -243, -119, null], "900 K": [-514, -326, -172, null]}, "seebeck_coefficient_with_scattering_by_density_of_states_microvolt_per_K": {"300 K": [-154, -7, -18, null], "600 K": [-266, -93, -30, null], "900 K": [-354, -168, -50, null]}, "seebeck_coefficient_by_axis_microvolt_per_K": {"a": {"300 K": [-244, -137, -64, null], "600 K": [-416, -247, -123, null], "900 K": [-520, -332, -177, null]}, "c": {"300 K": [-240, -132, -56, null], "600 K": [-405, -235, -109, null], "900 K": [-502, -314, -161, null]}}, "conductivity_over_relaxation_time_1e18_per_ohm_m_s": {"300 K": [0.23, 1.8, 13, null], "600 K": [0.17, 1.5, 12, null], "900 K": [0.13, 1.3, 11, null]}, "conductivity_over_relaxation_time_by_axis_1e18_per_ohm_m_s": {"a": {"300 K": [0.23, 1.8, 13, null], "600 K": [0.17, 1.6, 12, null], "900 K": [0.14, 1.3, 11, null]}, "c": {"300 K": [0.24, 1.9, 12, null], "600 K": [0.17, 1.5, 11, null], "900 K": [0.13, 1.2, 9.6, null]}}, "undoped_seebeck_coefficient_microvolt_per_K": {"900 K": -428}, "undoped_seebeck_coefficient_with_scattering_by_density_of_states_microvolt_per_K": {"900 K": -746}, "undoped_seebeck_coefficient_by_axis_microvolt_per_K": {"a": {"900 K": -464}, "c": {"900 K": -356}}, "undoped_conductivity_over_relaxation_time_1e18_per_ohm_m_s": {"900 K": 0.00071}, "undoped_conductivity_over_relaxation_time_by_axis_1e18_per_ohm_m_s": {"a": {"900 K": 0.00071}, "c": {"900 K": 0.0007}}, "undoped_carriers_of_each_sign_per_cm3": {"900 K": 3900000000000000.0}, "fermi_level_above_the_conduction_band_bottom_eV": {"300 K": [0.01, 0.1, 0.25, null], "600 K": [-0.08, 0.05, 0.23, null], "900 K": [-0.21, -0.03, 0.19, null]}, "conductivity_mass_in_electron_masses": {"300 K": [0.12, 0.15, 0.22, null], "600 K": [0.17, 0.18, 0.24, null], "900 K": [0.21, 0.22, 0.26, null]}, "seebeck_mass_in_electron_masses": {"300 K": [0.14, 0.25, 0.45, null], "600 K": [0.27, 0.32, 0.48, null], "900 K": [0.39, 0.42, 0.54, null]}, "highest_power_factor_over_relaxation_time_1e10_W_per_m_K2_s": {"300 K": 5.0, "600 K": 23, "900 K": 51}, "doping_at_that_power_factor_per_cm3": {"300 K": 6e+20, "600 K": 7e+20, "900 K": 9e+20}, "seebeck_coefficient_at_that_power_factor_microvolt_per_K": {"300 K": -31, "600 K": -66, "900 K": -93}, "with_a_coefficient_of_at_least_100_microvolt_per_K": {"highest_power_factor_over_relaxation_time_1e10_W_per_m_K2_s": {"300 K": 4.8, "600 K": 17, "900 K": 47}, "doping_at_that_power_factor_per_cm3": {"300 K": 3e+19, "600 K": 2e+20, "900 K": 6e+20}, "seebeck_coefficient_at_that_power_factor_microvolt_per_K": {"300 K": -101, "600 K": -101, "900 K": -100}}, "gap_of_these_bands_eV": 1.43}, "ground_state": {"method": "r²SCAN", "program": "dft", "energy_above_hull_meV_per_atom": 4, "magnetic_order": "none"}, "notes_on_the_results": {"notes": ["The bands are r²SCAN's, corrected by a fit to HSE06's own levels at 51 k-points. Near the edges the fit misses a point that is left out of it by about 5 meV, on average.", "The bands have a gap of 1.43 eV, against a gap of 0.99 eV in r²SCAN with spin–orbit coupling.", "Within 0.3 eV of their bottom, the conduction bands have minima at Γ (one valley) and at the zone-boundary point k = (0.5, 0.5, 0) (2 valleys, 0.11 eV higher). Here k is in the reciprocal axes of the conventional cell. Valleys with a barrier of under 15 meV between them count as one.", "The undoped values hang on the gap, and the coefficient above all on the assumption that electrons and holes have the same relaxation time. At 900 K they hold only for a perfect crystal, since a real one's defects can outnumber so few carriers. At 300 and 600 K the gap is too wide for the sums to give them.", "A null Seebeck coefficient at one doping is where the Fermi level would lie over 0.5 eV beyond the gap, which wasn't calculated.", "The highest power factor is sought among the dopings of 10¹⁷ to 10²¹ per cm³ that give the coefficient the carriers' own sign, and leave the Fermi level within 0.5 eV of the gap. At 300, 600 and 900 K it is still rising at one of those limits. At 300, 600 and 900 K its coefficient is under 100 μV/K in size, so the carriers' own conduction of heat would leave a poor thermoelectric.", "The remaining notes are on the crystal's structure and ground state.", "Without spin–orbit coupling, a narrow gap in r²SCAN of a compound of Sb, Te, Hg or Tl can be too wide as well as too narrow."]}, "run_times": {"this_property": ["r²SCAN+SOC single point with band energies, 8 runs (8 atoms, 5×5×5 k-mesh): from 8 s (bands at 6 k-points) to 33 s (bands at 144 k-points) on 16 vCPUs (AMD EPYC), summing to 2.2 min.", "Gaussian-process model of a hybrid's correction to the bands, 3 runs: 2 s each on 4 vCPUs (AMD EPYC), summing to 6 s.", "HSE06+SOC single point with band energies, 2 runs (8 atoms, 3×3×3 k-mesh, light settings): 1.7 min (bands at 25 k-points) and 1.7 min (bands at 20 k-points) on 16 vCPUs (AMD EPYC).", "BoltzTraP2, band interpolation and Boltzmann transport (8 atoms, 12 bands, 388 irreducible k-points): 19 s on 4 vCPUs (AMD EPYC).", "BoltzTraP2, band interpolation and search for valleys (8 atoms, 12 bands, 388 irreducible k-points): 17 s on 4 vCPUs (AMD EPYC).", "Together these used 93 vCPU-minutes."]}}